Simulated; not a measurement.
{"film": "amorphous In–Ga–Zn oxide (In:Ga:Zn = 3:2:1)", "defect": "two H in an oxygen vacancy", "method": "Plane-wave PAW DFT in VASP 6.6.1, with the potentials In_d, Ga_d_GW, Zn, O and H, at 450 eV, in a periodic amorphous cell of about 72 metal atoms, made self-consistent at the one k-point (¼, ¼, ¼). Each run begins with a rough one in PBEsol, which in a charged cell gives a BRMIX warning, as it starts from neutral atoms. Every run is a single point at a structure that r²SCAN relaxed in our DFT code, in a cell that a learned potential had quenched. A defect's structure is a minimum from a search about one site. It needn't be the lowest there, nor its charge the stable one. The cell has one defect for about 100 O, and a uniform background cancels any charge. Its O are matched to the perfect film's by the least movement, which also names any vacant site, and a distance from the defect is from the nearest of that site and its H. r²SCAN and LAK are meta-GGAs, and HSE06 is a screened hybrid. A shift is a core electron's binding energy, as XPS sees it, less its element's mean in the perfect cell. An initial-state shift has no hole, and is that of the depth of r²SCAN's 1s level, for the metals too. A shift with the hole comes from the cost in total energy of taking an electron from one atom's O 1s, In 3d, Ga 2p or Zn 2p shell and out of the cell, while the valence electrons relax, without spin, and the atoms and the other core electrons are held. That cost less the 1s level's depth is set against its mean over eight O, or two atoms of that metal, drawn at random from the perfect cell, and the difference is added to the initial-state shift. A defect's cell is aligned with the perfect one on the levels of the half of the atoms that lie furthest from the defect. The atoms described are any hydroxyl's O, the nearest metal to any H on metal and, where electrons are trapped, the nearby metal or pair of metals whose spheres gain most s electrons in r²SCAN. Beside an H, those must also match the metals that hold the electrons in our DFT code. If that leaves no O or no metal, the most changed one is added, which is that within 4 Å whose 1s level the defect moves most, up or down. In, Ga and Zn count as bonded to O within 2.65, 2.35 and 2.5 Å, and to H within 2.45, 2.2 and 2.25, and H to O within 1.3.", "film's_making": "The film is modelled by 8 cubic, periodic and stoichiometric cells of 174 atoms, with no surface and no hydrogen of their own. A learned potential cooled each from a melt, at 10 K/ps from 1,900 to 700 K, at no pressure. r²SCAN relaxed the cells to zero pressure, though a cube keeps a shear stress of about 1 GPa, and aged them: it put a vacancy (neutral, and +2) or a proton at each O, or a hydride beside each metal atom, relaxed, undid that and relaxed again, and kept any form that was over 0.04 eV lower with no O–O or metal–metal bond. A wider search can still find lower ones. A sputtered or ALD film isn't made so, and its structure may differ.", "known_errors": "An initial-state shift can have the wrong sign beside a defect: in our first 450 or so defects, r²SCAN's hole added 0.4 to 1.0 eV at a hydroxyl, and took 0.3 to 1.0 eV from a metal with trapped electrons, 0.2 ± 0.1 from a hydride's metal and 0.1 ± 0.2 from an O beside a vacancy. Beside a charged defect that was alone, with no free carriers, the shifts would be roughly 0.2 eV higher for each positive charge and lower for each negative one, which can be 100% of them, and that isn't added. The few drawn atoms leave the zero of the shifts with a hole unsure by about 0.04 eV, or 8% of a shift of 0.5 eV. In five defects' cells, a cutoff of 600 eV or four k-points moved r²SCAN's shifts by at most 0.01 eV, or 2% of their mean size. Between gases, such shifts were within about 5% of those of PySCF with all electrons, though each metal had only two or three gases. No larger cell was tried, and no second code has repeated a film.", "lab_check": "Against hydroxyls' measured O 1s shifts in eight crystalline hydroxides and oxyhydroxides, r²SCAN's were 14% (0.16 eV) off on average, mostly too small, which passes our bar of 25%. LAK's and HSE06's were 12% off. In amorphous InGaZnO₄, ZnGa₂O₄ and ZnAl₂O₄, seven separations of O 1s from a metal's line, less the same in that metal's own oxide, were 92% (0.23 eV) off in r²SCAN, which misses that bar, though the sources themselves scatter by 0.1 to 0.3 eV. The shifts of metal–metal bonds in GaSe and InSe had the right sign and were 33% too small, but are too few for a test. No shift at a vacancy or a hydride was checked.", "series": "XPS shifts: pairs of H in oxygen vacancies in amorphous In–Ga–Zn oxide (In:Ga:Zn = 3:2:1)", "cell": {"name": "cell 8, site 126", "atoms_with_no_defect": "In36 Ga24 Zn12 O102", "side_Å": 13.08, "film's_density_g/cm³": 6.15}, "charge": "0", "hydrogen_is": "two H on metals", "metals_about_the_vacant_site_in_the_perfect_film": "InGa2", "atoms_within_4_Å_of_the_defect_or_described_below,_by_their_numbers_in_this_cell,_xyz_in_Å": "the vacant site: 0.20 0.26 -0.47; H 173: 0.00 0.00 0.00; H 174: 0.52 1.69 -1.13; Ga 56: 0.17 1.41 -2.58; Ga 50: -1.20 0.50 1.11; In 15: 1.25 -1.47 0.23; O 147: -0.48 -1.48 1.88; O 171: 3.04 2.03 -0.40; O 135: -1.68 2.12 0.32; O 118: 0.05 2.99 -3.57; O 80: 1.77 0.90 -3.55; O 74: 2.25 -0.33 1.77; O 131: 1.04 2.40 1.64; O 93: -2.83 -0.27 0.68; O 151: 2.80 -0.89 -1.23; O 75: -1.02 0.19 -3.20; Zn 68: 1.01 4.38 -2.64; In 19: 3.40 1.06 -2.20; O 141: 1.61 4.63 -0.88; Ga 36: 2.58 1.49 1.25; O 170: -0.95 0.97 2.91; In 2: 0.88 4.40 0.99; In 27: 0.85 -0.64 3.37; O 97: 1.13 -3.15 -1.13; O 158: -2.78 2.73 -2.52; O 99: -1.15 -2.49 -2.64; In 11: -3.45 1.52 -0.62; O 120: 1.36 -3.20 1.59; In 9: 3.59 4.11 -0.59; Zn 71: 1.14 2.27 -5.01", "atoms": [{"line": "O 1s of atom 118", "is": "the most changed O within 4 Å", "neighbours_(and_how_many_O_each_metal_has)": "Ga at 1.88 Å (3 O), Zn at 1.93 Å (4 O), Zn at 1.95 Å (4 O), In at 2.29 Å (6 O)", "from_the_defect_Å": 2.81, "in_the_perfect_film": "Ga at 1.84 Å (4 O), Zn at 1.89 Å (4 O), Zn at 1.97 Å (4 O)", "moved_from_there_Å": 0.71, "initial-state_shift_in_r²SCAN_eV": 0.05, "of_which_the_change_from_the_perfect_film_eV": 0.23, "shift_with_the_hole_eV": {"r²SCAN": 0.12, "LAK": 0.08, "HSE06": 0.08}}, {"line": "Ga 2p of atom 50", "is": "the nearest metal to an H on metal", "neighbours": "O at 1.85, 1.87, 1.88 and 2.24 Å; H at 1.71 Å; nearest metal In at 3.02 Å", "from_the_defect_Å": 1.71, "in_the_perfect_film": "O at 1.86, 1.88, 1.93, 1.95 and 2.20 Å; nearest metal In at 3.00 Å", "moved_from_there_Å": 0.2, "initial-state_shift_in_r²SCAN_eV": 0.16, "of_which_the_change_from_the_perfect_film_eV": 0.18, "shift_with_the_hole_eV": {"r²SCAN": -0.02, "LAK": -0.01, "HSE06": -0.02}}, {"line": "Ga 2p of atom 56", "is": "the nearest metal to an H on metal", "neighbours": "O at 1.82, 1.88 and 1.94 Å; H at 1.51 Å; nearest metal Zn at 2.76 Å", "from_the_defect_Å": 1.51, "in_the_perfect_film": "O at 1.83, 1.84, 1.86 and 1.95 Å; nearest metal Zn at 2.87 Å", "moved_from_there_Å": 0.59, "initial-state_shift_in_r²SCAN_eV": 0.04, "of_which_the_change_from_the_perfect_film_eV": -0.27, "shift_with_the_hole_eV": {"r²SCAN": -0.01, "LAK": -0.04, "HSE06": -0.04}}], "other_atoms_within_4_Å": {"columns": "the atom (and its neighbours), its distance from the defect in Å, its initial-state shift in r²SCAN, and the change in that from the perfect film, in eV", "rows": ["In 15 (5 O and 1 H, was 6 O) 1.95 0.77 0.43", "O 147 (In2Ga2) 2.44 0.08 -0.16", "O 171 (In2Ga) 2.65 -0.52 -0.15", "O 135 (In2Ga) 2.67 -0.31 0.13", "O 80 (InGa2Zn) 2.84 0.71 0.07", "O 74 (In3Ga) 2.88 0.58 0.00", "O 131 (In2Ga) 2.90 -0.25 0.02", "O 93 (InGa2) 2.92 -0.43 0.10", "O 151 (In2Ga2) 2.94 -0.01 0.14", "O 75 (InGa2) 2.99 0.16 0.18", "Zn 68 (4 O) 3.12 -0.48 0.24", "In 19 (6 O) 3.13 -0.01 0.09", "O 141 (In2Zn) 3.15 -0.41 0.11", "Ga 36 (4 O) 3.16 -0.42 -0.04", "O 170 (In2Ga2) 3.22 0.41 0.02", "In 2 (6 O) 3.45 0.15 0.07", "In 27 (6 O) 3.53 0.16 -0.03", "O 97 (In2Ga2) 3.54 0.55 0.08", "O 158 (In4) 3.73 -0.42 0.12", "O 99 (InGa2) 3.75 0.22 0.12", "In 11 (6 O) 3.82 0.00 0.09", "O 120 (In3Ga) 3.82 0.15 0.01", "In 9 (6 O) 3.95 -0.34 -0.04", "Zn 71 (4 O) 3.98 0.21 -0.14"]}, "initial-state_shifts_in_r²SCAN_of_the_cell's_101_O": {"mean_change_from_the_perfect_film_of_the_16_within_4_Å_eV": 0.06, "greatest_eV": {"here": 1.33, "at_the_same_sites_in_the_perfect_film": 1.36}, "number_over_+0.8_eV": {"here": 2, "at_the_same_sites_in_the_perfect_film": 2}}, "mean_seconds_for_one_hole_on_16_vCPUs,_with_the_last_two_starting_from_r²SCAN's_orbitals": {"the start in PBEsol": 257, "r²SCAN": 438, "LAK": 534, "HSE06": 3129}, "run_times": ["r²SCAN ground state, with core levels and field gradients, in VASP, 2 runs (174 to 175 atoms): 703 to 730 s each on 16 vCPUs (Intel Xeon).", "single points with a core hole in r²SCAN, then LAK, then HSE06, in VASP, 3 runs (175 atoms): 4,031 to 4,640 s each on 16 vCPUs (AMD EPYC).", "LAK ground state, with core levels and field gradients, in VASP (175 atoms): 696 s on 16 vCPUs (AMD EPYC).", "HSE06 ground state, with core levels and field gradients, in VASP (175 atoms): 3,735 s on 16 vCPUs (AMD EPYC)."]}